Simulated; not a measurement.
{"formula": "Fe4Ir2AlSi", "space_group": "P-4m2", "property": "plasma frequency and Fermi velocity", "method": {"name": "r²SCAN", "program": "The DFT code and BoltzTraP2 26.3.1", "known_error": "In our tests on 28 metals, its plasma frequencies missed the measured ones by 13% in the median and were mostly too high, most of all in the magnets Fe and FeSn, at 1.7 and 2.6 times the measured."}, "notes": ["BoltzTraP2 interpolated the bands from 189 irreducible k-points. The sums over the Fermi surface are at 300 K, without spin–orbit coupling. The plasma frequency is Drude's, unscreened. All electrons are taken to have one mean free path λ, which isn't calculated. Correlations that make electrons heavier are left out.", "These are the figures of the magnetic order that is given, and can change much with that order.", "The remaining notes are on the crystal's structure and ground state.", "r²SCAN puts the magnetic metals Cr, Fe and Co too low in energy beside many of their compounds, so one that has been made can seem unstable, most of all where that element is among its competing phases.", "r²SCAN can give a metal moments that are too large, or that the real one lacks, and can choose the wrong order."], "values": {"plasma_frequency_eV": 4.67, "rms_fermi_velocity_1e5_m_per_s": 4.54, "resistivity_times_mean_free_path_1e-16_ohm_m2": 11.9, "lowest_plasma_frequency_eV": 4.64, "highest_plasma_frequency_eV": 4.69, "resistivity_times_mean_free_path_along_best_axis_1e-16_ohm_m2": 11.7, "resistivity_times_mean_free_path_along_worst_axis_1e-16_ohm_m2": 12.3, "spin_polarisation_of_current_percent": 53}, "structure": {"cell": {"a": 4.125, "c": 5.875}, "sites": [["Fe", "1a", 0, 0, 0], ["Fe", "1c", 0.5, 0.5, 0.5], ["Fe", "2g", 0, 0.5, 0.2551], ["Ir", "2g", 0, 0.5, 0.7429], ["Al", "1b", 0.5, 0.5, 0], ["Si", "1d", 0, 0, 0.5]], "relaxed_in": "r²SCAN", "starting_structure": "a calculated one from the Open Quantum Materials Database"}, "ground_state": {"method": "r²SCAN", "program": "dft", "energy_above_hull_meV_per_atom": 54, "magnetic_order": "ferromagnetic"}, "notes_on_the_results": {"notes": ["The plasma frequency is 4.69 eV in the ab plane and 4.64 along c, with a root mean square of 4.67.", "The resistivity times λ is 11.7 × 10⁻¹⁶ Ω m² in the ab plane and 12.3 along c, with a harmonic mean of 11.9.", "The mean plasma frequency is 4.08 eV for the majority spin and 2.27 eV for the minority spin, which add in squares. In these sums the two spins have 0.18 and 0.32 states per eV and atom, with root-mean-square velocities of 6.58 and 2.77 × 10⁵ m/s. With one relaxation time, the current's spin polarisation is 53%, in favour of the majority spin."]}, "run_times": {"this_property": ["r²SCAN single point with band energies, 3 runs (8 atoms, 864 k-points, spin-polarised): from 16 s (bands at 84 k-points) to 26 s (bands at 320 k-points) on 16 vCPUs (AMD EPYC), summing to 65 s.", "BoltzTraP2, band interpolation and Boltzmann transport, 2 runs (8 atoms, 10 bands): 13 s (84 irreducible k-points) and 14 s (189 irreducible k-points) on 4 vCPUs (AMD EPYC).", "Together these used 19 vCPU-minutes."]}}